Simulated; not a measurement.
{"formula": "LiSr2CeSe4", "space_group": "P2/m", "property": "effective masses", "method": {"name": "r²SCAN+rVV10 without spin–orbit coupling or phonons, as the bare bands' conductivity masses, averaged over each edge's carriers at 300 K", "program": "The DFT code and BoltzTraP2 26.3.1", "known_error": "We have no test on magnets or on bands as narrow as its holes', whose masses depend strongly on the functional, and whose real carriers often hop as small polarons."}, "notes": ["A carrier's mass is the harmonic mean over directions.", "The distance to the next band is the least at one k-point, among the states within 0.1 eV of the edge.", "The moments are held in their order, which a real crystal may have lost at 300 K. Another order, even of nearly the same energy, can halve or double a heavy mass.", "Values are capped at 50 mₑ. A heavier mass is only rough, and the interpolation's noise can make it far too light.", "The remaining notes are on the crystal's structure and ground state.", "r²SCAN leaves the 4f electron of trivalent Ce at the Fermi level, which can make an insulator a metal. A partly filled 4f shell has several states in r²SCAN, and a calculation can end in one that is up to 0.1 eV per atom above the lowest.", "Beside the open 4f shell of trivalent Ce, Eu or Yb, the gap in r²SCAN+rVV10 usually opens at the 4f levels, and was 4 to 8 times too narrow in our tests on five oxides.", "r²SCAN+rVV10 can choose the wrong magnetic order, or give one to a crystal that really has none."], "caution": "Some of these results are doubtful; see the notes after them.", "structure": {"cell": {"a": 7.357, "b": 4.334, "c": 7.426, "beta": 108.96}, "sites": [["Li", "1a", 0, 0, 0], ["Sr", "1f", 0, 0.5, 0.5], ["Sr", "1g", 0.5, 0, 0.5], ["Ce", "1e", 0.5, 0.5, 0], ["Se", "2m", 0.2514, 0, 0.7647], ["Se", "2n", 0.2482, 0.5, 0.237]], "relaxed_in": "r²SCAN+rVV10", "starting_structure": "a calculated one from the Alexandria database"}, "values": {"electron_mass_mₑ": 0.57, "electron_masses_by_direction_mₑ": {"along [101]": 0.38, "along b": 0.44, "along [10−1]": 3.2}, "electron_density_of_states_mass_mₑ": 0.76, "effective_density_of_conduction_states_at_300_K_per_cm3": 1.7e+19, "distance_to_the_next_conduction_band_of_its_spin_eV": 0.39, "hole_mass_mₑ": "over 50", "hole_masses_by_direction_mₑ": {"along b": 37, "at 5° from a": "over 50", "at 5° from the normal to the ab plane": "over 50"}, "hole_density_of_states_mass_mₑ": 18, "effective_density_of_valence_states_at_300_K_per_cm3": 1.9e+21, "distance_to_the_next_valence_band_of_its_spin_eV": 1.17}, "ground_state": {"method": "r²SCAN+rVV10", "program": "dft", "energy_above_hull_meV_per_atom": 50, "magnetic_order": "antiferromagnetic", "kind_of_order_is_decided_in_this_method": false}, "notes_on_the_results": {"notes": ["Holes: 36.9 mₑ along b, 2400 at 5° from a and 9700 at 5° from the normal to the ab plane, with a harmonic mean of 110. Their density-of-states mass, with all bands and valleys, is 18.0 mₑ. At the edge's own wavevector, the next band of its spin lies 1.63 eV lower. Among the states within 0.1 eV of the edge, that vertical distance falls to about 1.17 eV.", "HSE06 puts a band edge in another valley, so the masses may differ from these.", "The gap of these bands, 0.63 eV, is well under HSE06's, 2.24, so their edges may be other states than the real ones, or have other shapes.", "The conduction band may be cerium's 4f, which r²SCAN misplaces.", "The magnetic cell is twice as large as the crystal's primitive cell. That folds the bands, so the next band can be the same one, brought from another wavevector.", "The remaining notes are on the crystal's structure and ground state.", "The magnetic order is undecided, since the states that were compared may fill their orbitals differently."]}, "run_times": {"this_property": ["r²SCAN+rVV10 single point with band energies, 6 runs (16 atoms, 100 k-points, spin-polarised): from 97 s (bands at 39 k-points) to 5.2 min (bands at 320 k-points) on 16 vCPUs (Intel Xeon), summing to 19 min.", "BoltzTraP2, band interpolation and Boltzmann transport (16 atoms, 10 bands, 518 irreducible k-points): 31 s on 4 vCPUs (AMD EPYC).", "Together these used 5.1 vCPU-hours."]}}